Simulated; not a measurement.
{"formula": "CaFeRhC2", "space_group": "I-4m2", "property": "optical response and colour of a metal", "method": {"name": "r²SCAN", "program": "dft", "known_error": "In our tests on 21 metals, its reflectance near 633 nm missed the measured one by 4 percentage points in the median, but by 19 to 28 in copper, TiN and AuAl₂, and in an earlier test by 38 in VN."}, "notes": ["The spectrum is that of independent particles, without local fields or spin–orbit coupling. The free electrons' damping isn't calculated, but taken as 0.1 eV. The transitions between bands are smeared by 0.1 eV, and their lifetimes, which would smooth peaks and dips, are left out.", "A reflectance is a flat surface's at normal incidence, and the colour is that of its mirror reflection in daylight. They and ε are means over polarisations. The film is free-standing and has that mean ε, and the sunlight is AM1.5G. The sphere is far smaller than the wavelength, and a value for a range is a mean over photon energy.", "These are the figures of the magnetic order that is given, and can change much with that order. The plasma energy and colour can be far off if the moments are false. Its magnetic order, with its orbitals, has less symmetry than the structure, and so adds to any difference between polarisations. Domains, or warmth, would average that part out.", "The lowest plasmon is taken as the first energy at which ε₁ rises through zero with an ε₂ under 2, or under 5 if that zero is sharp. The strongest peak of energy loss can lie far higher. Over 8 eV ε₁ often grazes zero, so the plasmon can be many eV wide, and another zero could have counted. Its energy hasn't been tested against measurement.", "The remaining notes are on the crystal's structure and ground state.", "r²SCAN can give a metal moments that are too large, or that the real one lacks, and can choose the wrong order."], "caution": "The crystal's structure or ground state is in some doubt; see the notes after the results.", "structure": {"cell": {"a": 3.569, "c": 10.209}, "sites": [["Ca", "2a", 0, 0, 0], ["Fe", "2c", 0, 0.5, 0.25], ["Rh", "2d", 0, 0.5, 0.75], ["C", "4e", 0, 0, 0.3407]], "relaxed_in": "r²SCAN", "starting_structure": "a guess, made by putting other elements into a known structure and scaling its cell"}, "values": {"unscreened_plasma_energy_of_free_electrons_eV": 2.62, "polarisation_of_plasmon_and_onset": "across c", "lowest_plasmon_eV": 12.24, "interband_onset_eV": null, "reflectance_percent": {"450 nm": 39, "550 nm": 43, "633 nm": 43, "650 nm": 43}, "permittivity_at_633_nm": {"ε1": 4.6, "ε2": 15}, "interband_ε2": {"0.5 eV": 25, "0.75 eV": 26, "1 eV": 26, "1.25 eV": 20, "1.5 eV": 17, "2 eV": 15, "3 eV": 8.9, "5 eV": 8.5}, "colour_CIELAB": {"L*": 71, "a*": -3, "b*": 5, "C*": 5}, "sunlight_absorbed_by_an_opaque_piece_percent": 54, "daylight_through_a_10_nm_film_percent": 31, "width_of_hyperbolic_range_eV": null, "absorption_of_a_small_sphere_in_water_um2_per_um3": {"400 to 700 nm": 17, "700 to 1350 nm": 6.6}, "mean_interband_ε2_from_800_to_2500_nm": 24}, "ground_state": {"method": "r²SCAN", "program": "dft", "energy_above_hull_meV_per_atom": 361, "magnetic_order": "antiferromagnetic"}, "notes_on_the_results": {"notes": ["The free electrons' plasma energy is 2.62 eV (2.9 across c and 1.8 along c). The plasmon is given for light polarised across c, where the crystal conducts best. That polarisation's ε₁ first rises through zero at 0.40 eV, but with an ε₂ of 33 that is too damped to count as a plasmon. The lowest zero that is sharp, or has little loss, is the plasmon at 12.24 eV.", "Up to 8 eV, the mean ε₂ of the transitions between bands has local peaks of 30 at 0.6 eV and 9.4 at 4.7 eV. For light polarised across c, the ε₂ of the transitions between bands is already over 1 at 0.3 eV, the lowest energy that is looked at, so no onset is given. A clear window, in which it stays under 1 just above the plasmon, is looked for only where the plasmon lies under 5 eV.", "At 633 nm, by axis, ε is 5.6 + 19i across c and 2.7 + 7.5i along c. Depending on the polarisation, the reflectance runs from 32 to 50%, a contrast of 18 points.", "Between 0.5 and 5 eV, a small sphere of it in water absorbs with its most prominent peak at 3.68 eV, where its cross-section for each volume is 31 μm² per μm³ and ε is 1.1 + 9.2i for the polarisation that absorbs most. By 5 eV that cross-section has risen further, to 41. The sphere's plasmon needs ε₁ near −3.5 and a small ε₂.", "From 4.56 eV to 8 eV, the highest that is looked at, ε₁ is negative for one polarisation and positive for another, and that is the widest of several such stretches. But to count as hyperbolic it has to be larger in size than ε₂ in both, and no such range is 0.05 eV wide. Within that stretch it comes nearest at 5.84 eV, where ε is −2.6 + 6.7i across c and 3.4 + 6.0i along c.", "The order of its spins splits polarisations that the structure makes alike, so its contrast between polarisations and any hyperbolic range may owe something to that order, and aren't given as values.", "The remaining notes are on the crystal's structure and ground state.", "In its magnetic order, a distortion strains the crystal by up to 1.6% and shifts atoms by up to 0.08 Å, which is averaged out in the structure that is given."]}, "run_times": {"this_property": ["r²SCAN single point with independent-particle optics (10 atoms, 800 k-points, 400-point k-mesh for the optics, 125 bands, k·p interpolation between the k-points, spin-polarised): 2.0 min on 16 vCPUs (AMD EPYC)."]}}